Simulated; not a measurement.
{"formula": "GaAl4", "space_group": "R-3m", "property": "relaxed structure and formation energy", "method": {"name": "r²SCAN", "program": "dft", "known_error": "On alloys and other crystals with few anions or none in our tests, it missed measured formation enthalpies by 0.05 eV per atom and volumes by 1.5% on average. Its competing phases and elements may have used any of our builds. Put on one zero, their energies agreed within 0.13 meV per atom in nine of ten, but about one magnetic run in fifty ended in another state."}, "notes": ["A learned potential took the relaxation's first steps, and DFT finished it. No distortion of lower symmetry was looked for, except any that an order of spins or orbitals brings, so the crystal may be unstable against one.", "The hull is built from a list of measured and predicted phases of these elements, in the same method. Most of those were relaxed by a learned potential and then loosely by DFT, which in a few left the potential's cell as it was.", "The states at the Fermi level are averaged over about 0.1 eV.", "A label such as Al1 counts that element's sites, in the structure's order.", "The formation energy is relative to α-Ga and fcc Al.", "Our list of phases has no other structure of this formula, so none was compared."], "values": {"formation_energy_eV_per_atom": 0.036, "energy_above_hull_meV_per_atom": 36, "cohesive_energy_eV_per_atom": 3.41, "band_gap_eV": 0.0, "states_at_fermi_level_per_eV_per_atom": 0.4, "unenhanced_sommerfeld_coefficient_mJ_per_K2_per_mol_of_atoms": 0.95, "density_g_per_cm3": 3.65, "volume_Å3_per_atom": 16.14, "magnetic_order": "none", "dimensions_of_bonding": 3, "is_polar": false, "nearest_neighbours_Å": {"Al–Al": 2.82, "Ga–Al": 2.84}, "neighbours": {"Ga": "6 Al at 2.84 Å and 6 Ga at 2.85 Å [cuboctahedron]", "Al1": "12 Al (3 at 2.82, 3 at 2.83 and 6 at 2.85 Å) [cuboctahedron]", "Al2": "9 Al (3 at 2.82 and 6 at 2.85 Å) and 3 Ga at 2.84 Å [cuboctahedron]"}, "lowest_mixture_of_other_formulas": [{"formula": "Al", "share_of_atoms": 0.8}, {"formula": "Ga", "share_of_atoms": 0.2}], "energy_above_that_mixture_meV_per_atom": 36}, "structure": {"cell": {"a": 2.846, "c": 34.535}, "sites": [["Ga", "3a", 0, 0, 0], ["Al", "6c", 0, 0, 0.2], ["Al", "6c", 0, 0, 0.4003]], "relaxed_in": "r²SCAN", "before_relaxation": {"source": "a calculated one from the Alexandria database", "space_group": "R-3m", "cell": {"a": 2.85, "c": 35.97}, "sites": [["Ga", "3a", 0, 0, 0], ["Al", "6c", 0, 0, 0.1998], ["Al", "6c", 0, 0, 0.4009]]}}, "notes_on_the_results": {"notes": ["The relaxed crystal is itself among the listed phases, one from Alexandria.", "No moments survive from a start with parallel spins."]}, "run_times": {"relaxation_and_ground_state": ["The learned potential PET-MAD, first guess at the structure, which DFT may not use (5 atoms): 10 s on 4 vCPUs (AMD EPYC).", "r²SCAN single point, 4 runs (5 atoms): from 2 s (400 k-points, light settings) to 4 s (128 k-points, spin-polarised) on 4 vCPUs (AMD EPYC), summing to 12 s.", "r²SCAN relaxation (5 atoms, 578 k-points, 6 steps): 10 s on 4 vCPUs (AMD EPYC).", "r²SCAN relaxation (5 atoms, 1,323 k-points, 5 steps): 5 s on 16 vCPUs (AMD EPYC).", "r²SCAN single point with band energies (5 atoms, 675 k-points, bands at 280 k-points): 5 s on 4 vCPUs (AMD EPYC).", "Together these used 3.8 vCPU-minutes."]}}